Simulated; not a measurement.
{"formula": "Mg3Au3Ga8", "space_group": "Immm", "property": "optical response and colour of a metal", "method": {"name": "r²SCAN", "program": "dft", "known_error": "In our tests on 21 metals, its reflectance near 633 nm missed the measured one by 4 percentage points in the median, but by 19 to 28 in copper, TiN and AuAl₂, and in an earlier test by 38 in VN."}, "notes": ["The spectrum is that of independent particles, without local fields or spin–orbit coupling. The free electrons' damping isn't calculated, but taken as 0.1 eV. The transitions between bands are smeared by 0.1 eV, and their lifetimes, which would smooth peaks and dips, are left out.", "A reflectance is a flat surface's at normal incidence, and the colour is that of its mirror reflection in daylight. They and ε are means over polarisations. The film is free-standing and has that mean ε, and the sunlight is AM1.5G. The sphere is far smaller than the wavelength, and a value for a range is a mean over photon energy.", "r²SCAN puts the filled d bands of Au too high, so any transitions from them begin too low, in a true metal by some tenths of an eV.", "The lowest plasmon is taken as the first energy at which ε₁ rises through zero with an ε₂ under 2, or under 5 if that zero is sharp. The strongest peak of energy loss can lie far higher. Over 8 eV ε₁ often grazes zero, so the plasmon can be many eV wide, and another zero could have counted. Its energy hasn't been tested against measurement."], "values": {"unscreened_plasma_energy_of_free_electrons_eV": 4.77, "least_unscreened_plasma_energy_over_polarisations_eV": 4.12, "polarisation_of_plasmon_and_onset": "along a", "lowest_plasmon_eV": 13.86, "interband_onset_eV": null, "reflectance_percent": {"450 nm": 70, "550 nm": 69, "633 nm": 70, "650 nm": 70}, "permittivity_at_633_nm": {"ε1": -14, "ε2": 37}, "interband_ε2": {"0.5 eV": 59, "0.75 eV": 43, "1 eV": 52, "1.25 eV": 65, "1.5 eV": 55, "2 eV": 35, "3 eV": 18, "5 eV": 4.1}, "plasmonic_quality_−ε1/ε2_at_633_nm": 0.37, "colour_CIELAB": {"L*": 87, "a*": 0, "b*": -1, "C*": 1}, "sunlight_absorbed_by_an_opaque_piece_percent": 30, "daylight_through_a_10_nm_film_percent": 11, "width_of_hyperbolic_range_eV": 0.0, "absorption_of_a_small_sphere_in_water_um2_per_um3": {"400 to 700 nm": 8.6, "700 to 1350 nm": 2.6}, "mean_interband_ε2_from_800_to_2500_nm": 54}, "structure": {"cell": {"a": 4.121, "b": 10.175, "c": 12.034}, "sites": [["Mg", "2a", 0, 0, 0], ["Mg", "4i", 0, 0, 0.3243], ["Au", "2d", 0.5, 0, 0.5], ["Au", "4h", 0, 0.2028, 0.5], ["Ga", "8l", 0, 0.2818, 0.1423], ["Ga", "8l", 0, 0.3787, 0.3384]], "relaxed_in": "r²SCAN", "starting_structure": "a guess, made by putting other elements into a known structure and scaling its cell"}, "ground_state": {"method": "r²SCAN", "program": "dft", "energy_above_hull_meV_per_atom": 99, "magnetic_order": "none"}, "notes_on_the_results": {"notes": ["The free electrons' plasma energy is 4.77 eV (5.7 along a, 4.1 along b and 4.3 along c). The plasmon is given for light polarised along a, where the crystal conducts best. That polarisation's ε₁ first rises through zero at 1.00 eV, but with an ε₂ of 43 that is too damped to count as a plasmon. The lowest zero that is sharp, or has little loss, is the plasmon at 13.86 eV.", "Up to 8 eV, the mean ε₂ of the transitions between bands has a local peak of 65 at 1.2 eV. For light polarised along a, the ε₂ of the transitions between bands is already over 1 at 0.3 eV, the lowest energy that is looked at, so no onset is given. A clear window, in which it stays under 1 just above the plasmon, is looked for only where the plasmon lies under 5 eV.", "At 633 nm, depending on the polarisation, it reflects 67% along a, 73% along b and 68% along c, a contrast of 7 points by the unrounded values.", "The absorption of a small sphere of it in water has no strong, clear peak between 0.5 and 5 eV, but rises to 91 μm² per μm³ by 5 eV. The sphere's plasmon needs ε₁ near −3.5 and a small ε₂.", "From 0.58 eV to 0.99 eV, ε₁ is negative for one polarisation and positive for another, and that is the widest of several such stretches. But to count as hyperbolic it has to be larger in size than ε₂ in both, and no such range is 0.05 eV wide. Within that stretch it comes nearest at 0.77 eV, where ε is −29 + 44i along a, 29 + 45i along b and 13 + 56i along c."]}, "run_times": {"this_property": ["r²SCAN single point with independent-particle optics (14 atoms, 288 k-points, 144-point k-mesh for the optics, 172 bands, k·p interpolation between the k-points): 3.7 min on 4 vCPUs (Intel Xeon)."]}}